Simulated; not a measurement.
{"formula": "Li2BaS2", "space_group": "I4/mmm", "property": "band gap", "method": {"name": "HSE06, without phonons or spin–orbit coupling, but for the values that name the coupling", "program": "dft", "known_error": "In our tests on 150 semiconductors to which it gave 1 to 4 eV, HSE06 missed the measured gap by 0.3 eV on average, and was up to about 1 eV too narrow in ionic ones."}, "values": {"band_gap_eV": 2.95, "gap_type": "direct", "valence_top_at": "Γ", "conduction_bottom_at": "Γ", "least_direct_gap_eV": 2.95, "band_gap_with_spin_orbit_eV": 2.94}, "structure": {"cell": {"a": 3.968, "c": 12.915}, "sites": [["Li", "4d", 0, 0.5, 0.25], ["Ba", "2a", 0, 0, 0], ["S", "4e", 0, 0, 0.3599]], "relaxed_in": "r²SCAN", "starting_structure": "a calculated one from the Alexandria database"}, "ground_state": {"method": "r²SCAN", "program": "dft", "energy_above_hull_meV_per_atom": 26, "band_gap_eV": 2.38, "magnetic_order": "none"}, "notes_on_the_results": {"notes": ["The gap with spin–orbit coupling is HSE06's, less the 0.01 eV that the coupling takes from the gap in r²SCAN on this structure."]}, "run_times": {"this_property": ["HSE06 single point with band energies (5 atoms, 147 k-points, bands at 2 k-points): 14 s on 16 vCPUs (AMD EPYC).", "r²SCAN+SOC single point with band energies (5 atoms, 100 k-points, with a search for the band edges over many further k-points): 8 s on 16 vCPUs (Intel Xeon).", "Together these used 5.9 vCPU-minutes.", "Of these, the runs added for a study of the band edges with spin–orbit coupling (methods run: r²SCAN+SOC) used 2.1 vCPU-minutes.", "A calculation may also rest on runs that weren't added for it."]}}